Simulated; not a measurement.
{"formula": "Ca3CoO6", "space_group": "C2", "property": "magnetic ground state among collinear orders", "method": {"name": "r²SCAN+U (U = 2.3 eV on Co)", "program": "dft", "known_error": "On oxides and halides with a U in our tests, it told rightly whether a magnet has a net moment or is an antiferromagnet in 158 of 184, missed measured ordered moments by 0.3 μB on average, and gave an order to 10 of 11 that really have none. Its competing phases and elements may have used any of our builds. Put on one zero, their energies agreed within 0.13 meV per atom in nine of ten, but about one magnetic run in fifty ended in another state."}, "notes": ["The moments are spins alone, and a site's is that within a sphere whose radius is about 0.4 of its atom's shortest bond.", "A label such as Co1 counts that element's sites, in the structure's order.", "In our tests on oxides, the gap in r²SCAN with a U missed measured ones by 0.5 eV on average, and was about as often too wide as too narrow."], "caution": "Some of these results are doubtful; see the notes after them.", "values": {"magnetic_order": "ferromagnetic", "kind_of_order_is_decided_in_this_method": false, "net_moment_μB_per_formula_unit": 3.0, "magnetisation_T": 0.28, "site_moments_μB": {"Co1": 1.5, "Co2": 1.54, "O1": 0.26, "O2": 0.46, "O3": 0.3, "O4": 0.25, "O5": -0.06, "O6": 0.04, "O7": 0.45, "O8": -0.03, "O9": 0.22, "O10": 0.3, "O12": 0.2}, "list_of_orders": [{"order": "parallel spins", "energy_meV_per_magnetic_atom": 0}, {"order": "spins opposed in none of the Co1–Co1 pairs at 5.29 Å, all of the Co2–Co2 pairs at 5.30 Å and none of the Co1–Co2 pairs at 5.39 Å", "energy_meV_per_magnetic_atom": 0.1}, {"order": "spins opposed in all of the Co1–Co1 pairs at 5.29 Å, all of the Co2–Co2 pairs at 5.30 Å and none of the Co1–Co2 pairs at 5.39 Å", "energy_meV_per_magnetic_atom": 2.9}]}, "structure": {"cell": {"a": 15.101, "b": 8.778, "c": 9.126, "beta": 123.79}, "sites": [["Ca", "2a", 0, 0, 0], ["Ca", "2b", 0, 0.4849, 0.5], ["Ca", "4c", 0.075, 0.6709, 0.2473], ["Ca", "4c", 0.0755, 0.1748, 0.7494], ["Ca", "4c", 0.1721, 0.0254, 0.4953], ["Ca", "4c", 0.1792, 0.527, 0.0037], ["Ca", "4c", 0.2469, 0.697, 0.7474], ["Co", "4c", 0.1249, 0.8441, 0.8819], ["Co", "4c", 0.1322, 0.3481, 0.3815], ["O", "4c", 0.007, 0.9178, 0.2647], ["O", "4c", 0.0155, 0.4242, 0.7782], ["O", "4c", 0.0831, 0.6613, 0.7326], ["O", "4c", 0.0862, 0.188, 0.2328], ["O", "4c", 0.0898, 0.2457, 0.5118], ["O", "4c", 0.0903, 0.7488, 0.0177], ["O", "4c", 0.1549, 0.9439, 0.7213], ["O", "4c", 0.1608, 0.0244, 0.0124], ["O", "4c", 0.1605, 0.5136, 0.5092], ["O", "4c", 0.1694, 0.4514, 0.2358], ["O", "4c", 0.2336, 0.7734, 0.485], ["O", "4c", 0.2413, 0.2813, 0.9931]], "relaxed_in": "r²SCAN+U (U = 2.3 eV on Co)", "starting_structure": "a calculated one from the Materials Project"}, "ground_state": {"method": "r²SCAN+U", "program": "dft", "energy_above_hull_meV_per_atom": 168}, "notes_on_the_results": {"notes": ["By their coarse meshes of k-points, the list's energies can be several meV off.", "The magnetic order is undecided, since the lowest states are too close to rank with confidence. One of them has opposed spins and no net moment, and the values are for another.", "This is the lowest state found from 25 collinear starts. The list's distances and energies, per Co, are from rougher runs with fewer k-points, on the structure relaxed from parallel spins. With the full k-points, and relaxed only where that promised a gain, the best other state lies 0.1 meV per Co higher. The best other state turns over less often than the simplest orders do, as with two layers up and two down, or unevenly, as with one spin in four. Against parallel spins, the lowest of the simplest lies at +8.6 meV per Co with the full k-points. The gap depends on the order: in r²SCAN+U and on the same k-points, another state, with opposed spins and no net moment, has a gap that is 0.06 eV wider. The list leaves out further states, from +3.2 up.", "The electrons with a U may settle in several states, and this is the lowest that a search found in this cell."]}}